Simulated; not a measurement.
{"formula": "Tl2Pu2Br7", "space_group": "Cmmm", "property": "Bader charges", "method": {"name": "r²SCAN+U (U = 1 eV on Pu), with Bader's analysis of the density", "program": "our DFT code", "known_error": "In our tests on over 100 crystals, our DFT code's and VASP's mean charges of an element differed by 0.01 e in the median, and by about 0.3 e at most, in perchlorates, where our DFT code's match a calculation with all the electrons."}, "notes": ["Sites are numbered by element in the order of the structure's list, and are given only where an element's atoms differ by 0.05 e or more.", "A Bader charge is not an oxidation state: in a salt it's usually smaller, and in an alloy it also counts how the atoms share the space.", "Our own script averages the atoms' charges, and gives any maximum of the density on a bond between two like atoms of a non-metal or metalloid to those atoms.", "Electrons between the atoms, as in an electride, count as an atom's unless the density has a maximum there.", "The values leave out spin–orbit coupling.", "The remaining notes are on the crystal's structure and ground state.", "The ground state's moments on plutonium are the spins alone, without the orbital moments that spin–orbit coupling brings. The real moments on plutonium, and their order, may be quite different, and in many such metals they vanish.", "r²SCAN+U can choose the wrong magnetic order, or give one to a crystal that really has none."], "caution": "The crystal's structure or ground state is in some doubt; see the notes after the results.", "values": {"mean_charges_e": {"Tl": 0.72, "Pu": 1.77, "Br": -0.71}, "charges_of_unlike_sites_e": {"Br1": -0.76, "Br2": -0.69, "Br3": -0.71}, "mean_basin_volumes_Å3": {"Tl": 35.2, "Pu": 23.4, "Br": 38.2}}, "structure": {"cell": {"a": 9.315, "b": 11.177, "c": 7.578}, "sites": [["Tl", "4g", 0.2734, 0, 0], ["Pu", "4j", 0, 0.2229, 0.5], ["Br", "2c", 0.5, 0, 0.5], ["Br", "4k", 0, 0, 0.263], ["Br", "8m", 0.25, 0.25, 0.2515]], "relaxed_in": "r²SCAN+U (U = 1 eV on Pu)", "starting_structure": "a calculated one from the Alexandria database"}, "ground_state": {"method": "r²SCAN+U", "program": "our DFT code", "energy_above_hull_meV_per_atom": 27, "magnetic_order": "ferromagnetic", "kind_of_order_is_decided_in_this_method": false}, "notes_on_the_results": {"notes": ["The basins leave out 3% of the cell, where the density is under 0.001 electrons per bohr³.", "The remaining notes are on the crystal's structure and ground state.", "The magnetic order is undecided, since the lowest states are too close to rank with confidence.", "The crystal comes out as a metal with its U, which suits insulators: a U favours moments, and an order of charges or orbitals that would open a gap can be missed."]}, "run_times": {"this_property": ["Our DFT code, r²SCAN+U single point with Bader charges (11 atoms, 256 k-points, spin-polarised): 73 s on 16 vCPUs (Intel Xeon)."]}}